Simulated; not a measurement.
{"formula": "La2CuSnS5", "space_group": "Cmc2_1", "property": "band gap", "method": {"name": "HSE06, without phonons or spin–orbit coupling, but for the values that name the coupling", "program": "dft", "known_error": "In our tests HSE06 closed several narrow gaps, of up to 0.3 eV, and an optical one of 0.75 eV. A zero can also be false where the real crystal has a lower symmetry."}, "notes": ["The calculation keeps the crystal's symmetry, so it could miss a gap that needs orbitals or charges to order, or atoms to pair.", "The remaining notes are on the crystal's structure and ground state.", "r²SCAN puts Cu's and Ag's filled d levels too high, so such a compound's gap is typically 0.6 to 1.1 eV too narrow, and can close."], "values": {"band_gap_eV": 0.0, "band_gap_with_spin_orbit_eV": 0.0}, "structure": {"cell": {"a": 3.988, "b": 16.749, "c": 11.839}, "sites": [["La", "4a", 0, 0.1137, 0], ["La", "4a", 0, 0.1214, 0.3832], ["Cu", "4a", 0, 0.4976, 0.7066], ["Sn", "4a", 0, 0.1907, 0.6847], ["S", "4a", 0, 0.0393, 0.6332], ["S", "4a", 0, 0.2911, 0.0279], ["S", "4a", 0, 0.3002, 0.3466], ["S", "4a", 0, 0.3551, 0.6878], ["S", "4a", 0, 0.4972, 0.4008]], "relaxed_in": "r²SCAN", "starting_structure": "a calculated one from the Alexandria database"}, "ground_state": {"method": "r²SCAN", "program": "dft", "energy_above_hull_meV_per_atom": 80, "band_gap_eV": 0.0, "band_gap_with_spin_orbit_eV": 0.0, "magnetic_order": "none"}, "notes_on_the_results": {"notes": ["When HSE06 is made self-consistent with spin–orbit coupling, there is still no gap."]}, "run_times": {"this_property": ["HSE06 single point with band energies (18 atoms, 60 k-points, bands at 12 k-points): 52 s on 32 vCPUs (AMD EPYC).", "HSE06 single point (18 atoms, 60 k-points): 36 s on 32 vCPUs (AMD EPYC).", "r²SCAN+SOC single point with band energies (18 atoms, 80 k-points, with a search for the band edges over many further k-points): 58 s on 16 vCPUs (AMD EPYC).", "HSE06+SOC single point with band energies (18 atoms, 60 k-points, bands at 4 k-points): 13 min on 16 vCPUs (AMD EPYC).", "Together these used 4.6 vCPU-hours."]}}